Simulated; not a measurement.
{"formula": "C8H5NO3", "space_group": "P2_1/c", "property": "refractive index and optical absorption", "method": {"name": "r²SCAN+rVV10 by independent particles, moved to HSE06's gap, without excitons, local fields, phonons or spin–orbit coupling", "program": "dft", "known_error": "In our tests on three crystals of molecules or rare-gas atoms the refractive index was 6 to 9% too high, partly because their relaxed cells are denser than the measured ones."}, "notes": ["Local fields, which are strong in a molecule or a molecular ion, would lower the index most along its bonds, and can halve the birefringence, though they hardly changed a carbonate's.", "The onsets rest on HSE06's gap, which is too narrow in such crystals, and leave out excitons, which lower a real edge and so take back much of that error, or reverse it. In our two tests, that gap lay 0.3 and 0.4 eV above the measured edge of absorption.", "Coordinates of k are in the reciprocal axes of the conventional cell.", "The remaining notes are on the crystal's structure and ground state.", "In a crystal of molecules, the gap in r²SCAN+rVV10 was typically 35 to 45% narrower than by G₀W₀ in our tests."], "structure": {"cell": {"a": 8.072, "b": 7.903, "c": 10.705, "beta": 97.04}, "sites": [["C", "4e", 0.0567, 0.0757, 0.1827], ["C", "4e", 0.1418, 0.1706, 0.0914], ["C", "4e", 0.1581, 0.1529, 0.58], ["C", "4e", 0.2509, 0.1361, 0.4822], ["C", "4e", 0.2964, 0.6784, 0.9507], ["C", "4e", 0.3104, 0.5101, 0.924], ["C", "4e", 0.3751, 0.7333, 0.359], ["C", "4e", 0.4316, 0.6476, 0.7829], ["H", "4e", 0.0642, 0.5636, 0.6776], ["H", "4e", 0.1099, 0.0538, 0.6351], ["H", "4e", 0.2365, 0.7318, 0.0264], ["H", "4e", 0.3865, 0.5982, 0.3508], ["H", "4e", 0.4982, 0.6542, 0.7018], ["O", "4e", 0.0158, 0.6465, 0.2391], ["O", "4e", 0.2861, 0.209, 0.9377], ["O", "4e", 0.3932, 0.0106, 0.3211], ["N", "4e", 0.2172, 0.0859, 0.008]], "relaxed_in": "r²SCAN+rVV10", "starting_structure": "a measured one from the Crystallography Open Database"}, "values": {"refractive_index_at_long_wavelengths": 1.85, "electronic_permittivity": 3.41, "refractive_index_at_589_nm": 1.95, "refractive_index_at_589_nm_by_polarisation": {"at 40° from a": 1.51, "at 33° from c": 2.11, "along b": 2.16}, "birefringence_at_long_wavelengths": 0.521, "birefringence_at_589_nm": 0.653, "abbe_number": 8.0, "onset_of_direct_absorption_at_1_per_μm_eV": 2.83, "onset_above_band_gap_eV": 0.03, "onset_of_direct_absorption_at_10_per_μm_eV": 2.96, "direct_absorption_at_589_nm_per_μm": 0, "efficiency_of_an_ideal_solar_cell_0.5_μm_thick_by_direct_absorption_percent": 6.1}, "ground_state": {"method": "r²SCAN+rVV10", "program": "dft", "energy_above_hull_meV_per_atom": 441, "magnetic_order": "none"}, "notes_on_the_results": {"notes": ["Every transition is moved up by 0.78 eV, which makes the least direct gap 2.82 eV, as in HSE06. The band gap in HSE06 is 2.80 eV, and without phonons nothing is absorbed between the two.", "The transition across r²SCAN+rVV10's least direct gap, at the zone-boundary point k = (0.5, 0, 0), is weak: its Kane energy 2|p|²/m is 0.11 eV, as a mean over polarisations. The first transition at that point whose mean Kane energy is 1 eV or more lies 1.54 eV higher.", "Some polarisation reaches 1 per μm at 2.82 eV, and at 2.94 eV all of them do, a spread of 0.12 eV. The first polarisation lies at 36° from a and the last at 45° from c, 88° apart.", "Up to 10 eV, the mean ε₂, smoothed by 0.1 eV, has 7 peaks, of which the lowest in energy and the most prominent are 1.5 at 3.0 eV, 1.6 at 3.5 eV, 4.9 at 4.5 eV and 3.7 at 5.9 eV.", "Sunlight (AM1.5G) offers 3.1 mA/cm² above the band gap of 2.80 eV, of which a film 500 nm thick on a mirror, with no reflection at its front, absorbs 2.7. With only the radiative loss of a perfect absorber with that gap, a film's efficiency would be 6.1%.", "The remaining notes are on the crystal's structure and ground state.", "Its volume ends 5% smaller than in the measured structure from which it began. The calculation leaves out thermal and zero-point expansion."]}, "run_times": {"this_property": ["HSE06 single point with band energies (68 atoms, 18 k-points, bands at 7 k-points): 89 s on 32 vCPUs (Intel Xeon).", "r²SCAN+rVV10 single point with independent-particle optics (68 atoms, 30 k-points, 284 bands, k·p interpolation between the k-points): 43 s on 16 vCPUs (Intel Xeon).", "r²SCAN+rVV10 single point with independent-particle optics (68 atoms, 30 k-points, 1 k-point for the optics, 88 empty bands): 52 s on 16 vCPUs (Intel Xeon).", "Together these used 73 vCPU-minutes."]}}